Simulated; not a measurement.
{"formula": "Cs3YSc2Se6", "space_group": "C2/m", "property": "Bader charges", "method": {"name": "r²SCAN+rVV10, with Bader's analysis of the density", "program": "our DFT code", "known_error": "In our tests on over 100 crystals, our DFT code's and VASP's mean charges of an element differed by 0.01 e in the median, and by about 0.3 e at most, in perchlorates, where our DFT code's match a calculation with all the electrons."}, "notes": ["A Bader charge is not an oxidation state: in a salt it's usually smaller, and in an alloy it also counts how the atoms share the space.", "Our own script averages the atoms' charges, and gives any maximum of the density on a bond between two like atoms of a non-metal or metalloid to those atoms.", "The remaining notes are on the crystal's structure and ground state.", "The gap in r²SCAN+rVV10 is typically 20 to 30% too narrow, by our tests."], "structure": {"cell": {"a": 7.071, "b": 12.244, "c": 8.593, "beta": 105.94}, "sites": [["Cs", "2a", 0, 0, 0], ["Cs", "4g", 0, 0.3363, 0], ["Y", "2d", 0, 0.5, 0.5], ["Sc", "4h", 0, 0.1669, 0.5], ["Se", "4i", 0.2146, 0, 0.68], ["Se", "8j", 0.2332, 0.3272, 0.6814]], "relaxed_in": "r²SCAN+rVV10", "starting_structure": "a calculated one from the Alexandria database"}, "values": {"mean_charges_e": {"Cs": 0.77, "Y": 1.97, "Sc": 1.83, "Se": -1.32}, "mean_basin_volumes_Å3": {"Cs": 35.3, "Y": 15.2, "Sc": 11.1, "Se": 35.7}}, "ground_state": {"method": "r²SCAN+rVV10", "program": "our DFT code", "energy_above_hull_meV_per_atom": 8, "magnetic_order": "none"}, "run_times": {"this_property": ["Our DFT code, r²SCAN+rVV10 single point with Bader charges (12 atoms, 108 k-points): 20 s on 16 vCPUs (Intel Xeon)."]}}